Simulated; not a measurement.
{"formula": "Ti3Mn4Si4", "space_group": "Immm", "property": "relaxed structure and formation energy", "method": {"name": "r²SCAN", "program": "dft", "known_error": "On magnetic metals in our tests, it missed measured formation enthalpies by 0.08 eV per atom and volumes by 2% on average. Its competing phases and elements may have used any of our builds. Put on one zero, their energies agreed within 0.13 meV per atom in nine of ten, but about one magnetic run in fifty ended in another state."}, "notes": ["The hull is built from a list of measured and predicted phases of these elements, in the same method. Most of those were relaxed by a learned potential and then loosely by DFT, which in a few left the potential's cell as it was.", "In our tests the cohesive energies of 22 transition metals missed by 0.4 eV per atom on average, and a compound carries its elements' errors in proportion.", "The states at the Fermi level are averaged over about 0.1 eV.", "A label such as Ti1 counts that element's sites, in the structure's order.", "The formation energy is relative to ω-Ti (lower in r²SCAN than its usual form), antiferromagnetic δ-Mn (lower in r²SCAN than its usual form) and diamond Si.", "Our list of phases has no other structure of this formula, so none was compared.", "r²SCAN can give a metal moments that are too large, or that the real one lacks, and can choose the wrong order."], "values": {"formation_energy_eV_per_atom": -0.523, "energy_above_hull_meV_per_atom": 90, "cohesive_energy_eV_per_atom": 4.67, "band_gap_eV": 0.0, "states_at_fermi_level_per_eV_per_atom": 0.38, "unenhanced_sommerfeld_coefficient_mJ_per_K2_per_mol_of_atoms": 0.9, "density_g_per_cm3": 5.22, "volume_Å3_per_atom": 13.77, "magnetic_order": "antiferromagnetic", "kind_of_order_is_decided_in_this_method": true, "net_moment_μB_per_formula_unit": 0.0, "dimensions_of_bonding": 3, "is_polar": false, "nearest_neighbours_Å": {"Mn–Si": 2.32, "Ti–Si": 2.62}, "neighbours": {"Ti1": "6 Si (4 at 2.77 and 2 at 2.84 Å) and 8 Mn at 3.13 Å", "Ti2": "6 Si (2 at 2.62 and 4 at 2.66 Å), 6 Mn (4 at 2.79 and 2 at 2.89 Å) and 1 Ti at 3.06 Å", "Mn": "4 Si (2 at 2.32, 1 at 2.34 and 1 at 2.40 Å), 3 Mn (1 at 2.65 and 2 at 2.71 Å) and 5 Ti (2 at 2.79, 1 at 2.89 and 2 at 3.13 Å)", "Si1": "2 Mn at 2.34 Å, 1 Si at 2.49 Å and 6 Ti (4 at 2.66 and 2 at 2.77 Å)", "Si2": "6 Mn (4 at 2.32 and 2 at 2.40 Å) and 3 Ti (2 at 2.62 and 1 at 2.84 Å)"}, "lowest_mixture_of_other_formulas": [{"formula": "TiMnSi", "space_group": "P-62m", "share_of_atoms": 0.636, "formation_energy_eV_per_atom": -0.667, "structure_is_by_analogy": true}, {"formula": "Mn5Si3", "space_group": "P6_3/mcm", "share_of_atoms": 0.242, "formation_energy_eV_per_atom": -0.378, "structure_is_from": "the Materials Project"}, {"formula": "TiSi", "space_group": "Pnma", "share_of_atoms": 0.121, "formation_energy_eV_per_atom": -0.796, "structure_is_from": "the Materials Project"}], "energy_above_that_mixture_meV_per_atom": 90}, "structure": {"cell": {"a": 3.57, "b": 6.74, "c": 12.589}, "sites": [["Ti", "2a", 0, 0, 0], ["Ti", "4j", 0.5, 0, 0.3784], ["Mn", "8l", 0, 0.3033, 0.3255], ["Si", "4h", 0, 0.185, 0.5], ["Si", "4i", 0, 0, 0.2259]], "relaxed_in": "r²SCAN", "before_relaxation": {"source": "a guess, made by putting other elements into a known structure and scaling its cell", "space_group": "Immm", "cell": {"a": 3.807, "b": 6.452, "c": 12.457}, "sites": [["Ti", "2a", 0, 0, 0], ["Ti", "4j", 0.5, 0, 0.3775], ["Mn", "8l", 0, 0.3001, 0.3233], ["Si", "4h", 0, 0.1932, 0.5], ["Si", "4i", 0, 0, 0.215]]}}, "notes_on_the_results": {"notes": ["DFT reaches this structure both by itself and after a learned potential has taken the relaxation's first steps. No distortion of lower symmetry was looked for, except any that an order of spins or orbitals brings, so the crystal may be unstable against one."]}, "run_times": {"relaxation_and_ground_state": ["The learned potential PET-OMat, first guess at the structure, which DFT may not use (11 atoms): 10 s on 4 vCPUs (AMD EPYC).", "r²SCAN single point, 3 runs (11 atoms, spin-polarised): from 24 s (72 k-points) to 60 s (288 k-points, light settings) on 4 vCPUs (AMD EPYC), summing to 1.8 min.", "r²SCAN single point (11 atoms, 288 k-points, spin-polarised, light settings): 20 s on 16 vCPUs (AMD EPYC).", "r²SCAN relaxation, 5 runs (spin-polarised): from 8 s (11 atoms, 120 k-points, 2 steps) to 34 s (22 atoms, 128 k-points, 6 steps) on 16 vCPUs (AMD EPYC), summing to 1.7 min.", "r²SCAN single point, 4 runs (11 atoms, 288 k-points, light settings): from 12 s to 30 s (spin-polarised) on 4 vCPUs (AMD EPYC), summing to 91 s.", "r²SCAN single point, 22 runs (spin-polarised): from 8 s (11 atoms, 288 k-points, light settings) to 44 s (22 atoms, 144 k-points, light settings) on 16 vCPUs (AMD EPYC), summing to 7.4 min.", "r²SCAN single point with band energies (22 atoms, 324 k-points, bands at 138 k-points, spin-polarised): 72 s on 16 vCPUs (AMD EPYC).", "Together these used 3.1 vCPU-hours."]}}